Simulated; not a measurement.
{"formula": "CaLaAgTe3", "space_group": "P2_1/m", "property": "refractive index and optical absorption", "method": {"name": "r²SCAN+rVV10 by independent particles, moved to HSE06's gap, without excitons, local fields, phonons or spin–orbit coupling", "program": "dft", "known_error": "In our tests on 54 crystals with direct gaps over 1.2 eV, it missed the refractive index measured below the gap by 3% on average, while Abbe numbers were about a quarter too high, and absorption near the edge was often only half the measured."}, "notes": ["If p, d or f levels of Te form a band edge, spin–orbit coupling mixes them, which can brighten a weak or forbidden transition, though not one that parity forbids, and can shrink the spread between polarisations. r²SCAN+rVV10 misplaces the f levels of La, so the transitions from or to them are unreliable.", "The onsets share the error of HSE06's gap. In our tests on 80 compounds of Cu or Ag, HSE06 missed the measured gap by 0.35 eV on average, and was usually too narrow.", "Coordinates of k are in the reciprocal axes of the conventional cell.", "The remaining notes are on the crystal's structure and ground state.", "r²SCAN+rVV10 puts Cu's and Ag's filled d levels too high, so such a compound's gap is typically 0.6 to 1.1 eV too narrow, and can close.", "With spin–orbit coupling a gap in r²SCAN+rVV10 is usually too narrow, so it needn't be nearer the real one than the gap without."], "caution": "Some of these results are doubtful; see the notes after them.", "structure": {"cell": {"a": 8.74, "b": 4.39, "c": 10.256, "beta": 101.99}, "sites": [["Ag", "2e", 0.0807, 0.25, 0.0792], ["Ca", "2e", 0.2039, 0.25, 0.7716], ["La", "2e", 0.6833, 0.25, 0.6711], ["Te", "2e", 0.0602, 0.25, 0.3502], ["Te", "2e", 0.5873, 0.25, 0.3442], ["Te", "2e", 0.7359, 0.25, 0.988]], "relaxed_in": "r²SCAN+rVV10", "starting_structure": "a calculated one from the Open Quantum Materials Database"}, "values": {"refractive_index_at_long_wavelengths": 2.83, "electronic_permittivity": 8.01, "refractive_index_at_589_nm": 3.33, "refractive_index_at_589_nm_by_polarisation": {"at 6° from c": 3.21, "along b": 3.35, "nearly perpendicular to the bc plane": 3.42}, "birefringence_at_long_wavelengths": 0.051, "birefringence_at_589_nm": 0.211, "abbe_number": null, "onset_of_direct_absorption_at_1_per_μm_eV": 2.07, "onset_above_band_gap_eV": 0.87, "onset_of_direct_absorption_at_10_per_μm_eV": 2.55, "direct_absorption_at_589_nm_per_μm": 1.2, "efficiency_of_an_ideal_solar_cell_0.5_μm_thick_by_direct_absorption_percent": 14.2}, "ground_state": {"method": "r²SCAN+rVV10", "program": "dft", "energy_above_hull_meV_per_atom": 62, "magnetic_order": "none"}, "notes_on_the_results": {"notes": ["Every transition is moved up by 0.31 eV, which makes the least direct gap 1.24 eV, as in HSE06. The band gap in HSE06 is 1.20 eV, and without phonons nothing is absorbed between the two.", "The transition across r²SCAN+rVV10's least direct gap, at the zone-boundary point k = (0, 0, 0.5), is forbidden or nearly so: its Kane energy 2|p|²/m is under 0.01 eV. The first transition at that point whose mean Kane energy is 1 eV or more lies 1.01 eV higher.", "Direct absorption that is under 1 per μm, but can still matter in a thick piece, begins at the least direct gap of 1.24 eV.", "Some polarisation reaches 1 per μm at 2.02 eV, and at 2.21 eV all of them do, a spread of 0.19 eV. The first polarisation lies nearly perpendicular to the bc plane and the last nearly perpendicular to the ab plane, 79° apart.", "Up to 8 eV, the mean ε₂, smoothed by 0.1 eV, has a peak of 11 at 3.4 eV.", "Light of 589 nm lies above the direct gap, so the index there is the real part of a complex one, which we haven't tested and which can change fast with the wavelength. The mean index rises by 0.4675 from 656 to 486 nm, for an Abbe number of 5.0, which doesn't count, since the crystal absorbs at or near those wavelengths.", "Sunlight (AM1.5G) offers 40.1 mA/cm² above the band gap of 1.20 eV, of which a film 500 nm thick on a mirror, with no reflection at its front, absorbs 17.6. With only the radiative loss of a perfect absorber with that gap, a film's efficiency would be 14.2%.", "Spin–orbit coupling, which is left out, narrows the least direct gap by 0.10 eV, and may move the onsets by as much."]}, "run_times": {"this_property": ["HSE06 single point with band energies (12 atoms, 48 k-points, bands at 2 k-points): 45 s on 32 vCPUs (Intel Xeon).", "HSE06 single point (12 atoms, 48 k-points): 23 s on 32 vCPUs (Intel Xeon).", "r²SCAN+rVV10 single point with independent-particle optics (12 atoms, 80 k-points, 189 bands, k·p interpolation between the k-points): 94 s on 16 vCPUs (Intel Xeon).", "r²SCAN+rVV10 single point with independent-particle optics (12 atoms, 80 k-points, 1 k-point for the optics, 54 empty bands): 20 s on 16 vCPUs (Intel Xeon).", "Together these used 67 vCPU-minutes."]}}